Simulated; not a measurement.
{"formula": "Ac2CuO4", "space_group": "I4/mmm", "property": "band gap", "method": {"name": "HSE06, without phonons or spin–orbit coupling, but for the values that name the coupling", "program": "dft", "known_error": "In our tests on nine magnetic oxides of copper, HSE06's gap was always wider than the measured one, by 1.4 eV on average."}, "notes": ["Whether the gap is direct is judged in the zone of the magnetic cell, which is twice as large as the crystal's primitive cell and folds its bands.", "Excitations within a partly filled d shell can absorb light far below this gap.", "That is with the moments along c, and is only an estimate, since a magnet's band edges may be other states in the two methods.", "The remaining notes are on the crystal's structure and ground state.", "r²SCAN can choose the wrong magnetic order, or give one to a crystal that really has none."], "structure": {"cell": {"a": 3.84, "c": 13.84}, "sites": [["Cu", "2a", 0, 0, 0], ["Ac", "4e", 0, 0, 0.362], ["O", "4c", 0, 0.5, 0], ["O", "4e", 0, 0, 0.1819]], "relaxed_in": "r²SCAN", "starting_structure": "a calculated one from the Alexandria database"}, "values": {"band_gap_eV": 3.18, "gap_type": "indirect", "least_direct_gap_eV": 3.33, "band_gap_with_spin_orbit_eV": 3.17, "sizes_of_the_largest_moments_within_atomic_spheres_μB": {"Cu": 0.68}}, "ground_state": {"method": "r²SCAN", "program": "dft", "energy_above_hull_meV_per_atom": 0, "band_gap_eV": 0.83, "band_gap_with_spin_orbit_eV": 0.82, "magnetic_order": "antiferromagnetic"}, "notes_on_the_results": {"notes": ["The gap with spin–orbit coupling is HSE06's, less the 0.01 eV that the coupling takes from the gap in r²SCAN on this structure."]}, "run_times": {"this_property": ["HSE06 single point with band energies (14 atoms, 36 k-points, bands at 6 k-points, spin-polarised): 32 s on 32 vCPUs (Intel Xeon)."]}}